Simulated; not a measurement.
{"formula": "KAuI4", "space_group": "P2_1/c", "property": "band gap under pressure", "method": {"name": "r²SCAN+rVV10, from cells of slightly less and more volume with the shape and atoms relaxed, at 0 K", "program": "dft", "known_error": "In our tests of r²SCAN on nine mostly stiff crystals without moments, the gap's dE/d ln V was on average 1.0 eV from the measured one and its dE/dP 7 meV per GPa, though a soft crystal's error per GPa can be many times that."}, "notes": ["The slopes leave out spin–orbit coupling, which can change them."], "caution": "Some of these results are doubtful; see the notes after them.", "structure": {"cell": {"a": 9.675, "b": 6.956, "c": 14.173, "beta": 104.1}, "sites": [["K", "4e", 0.1942, 0.0663, 0.6836], ["Au", "2a", 0, 0, 0], ["Au", "2b", 0.5, 0, 0], ["I", "4e", 0.0871, 0.5723, 0.6892], ["I", "4e", 0.1572, 0.7052, 0.9646], ["I", "4e", 0.3548, 0.2032, 0.4091], ["I", "4e", 0.505, 0.6547, 0.3299]], "relaxed_in": "r²SCAN+rVV10", "starting_structure": "a measured one from the Crystallography Open Database"}, "values": {"gap_slope_with_pressure_meV_per_GPa": -33.9, "gap_slope_with_log_volume_eV": 0.49, "least_direct_gap_slope_with_log_volume_eV": 0.16, "hydrostatic_bulk_modulus_GPa": 14.6}, "ground_state": {"method": "r²SCAN+rVV10", "program": "dft", "energy_above_hull_meV_per_atom": 0, "band_gap_eV": 0.43, "band_gap_with_spin_orbit_eV": 0.41, "magnetic_order": "none"}, "notes_on_the_results": {"notes": ["With 2% less and more volume (steps of 0.02 in ln V), and the shape and atoms relaxed, the pressure changes by +0.31 and −0.27 GPa, which is a bulk modulus of 14.6 GPa. Each 1% of volume changes a by 0.47%, b by 0.29% and c by 0.18%, and the angles too.", "The r²SCAN+rVV10 gap changes by −9 meV when squeezed and by +11 meV when stretched, so dE/d ln V is 0.49 eV and dE/dP is −33.9 meV per GPa.", "The least direct gap changes by −2 meV when squeezed and by +5 meV when stretched, so its dE/d ln V is 0.16 eV and its dE/dP is −11.3 meV per GPa. The two sides differ, so that slope is rough.", "A slope of under 1 eV in the volume is within the method's error, so even its sign is unsure.", "The remaining notes are on the crystal's structure and ground state.", "The ground state's band edges weren't searched for again with spin–orbit coupling, so its gap with that may be too wide.", "In r²SCAN+rVV10, a gap as narrow as this crystal's is often half the real one, or less."]}, "run_times": {"this_property": ["r²SCAN+rVV10 relaxation in a fixed cell, 9 runs (24 atoms, 50 k-points): from 40 s to 97 s (both of those: 4 steps) on 16 vCPUs (Intel Xeon), summing to 11 min.", "r²SCAN+rVV10 single point with band energies, 3 runs (24 atoms, bands at 41 k-points): from 42 s (36 k-points) to 73 s (32 k-points) on 16 vCPUs (Intel Xeon), summing to 3.1 min.", "Together these used 3.8 vCPU-hours."]}}